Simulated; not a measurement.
{"reaction": "SiCl3(NEtMe) → SiCl3 + NEtMe", "what": "Loss of NEtMe from trichloro(ethylmethylamino)silane as a radical, in the gas", "ligands": {"NEtMe": "ethylmethylamido"}, "about": "Each species is calculated as one uncharged molecule in vacuum, in its lowest form found, whatever its form in a real solid, liquid or vapour. Molecules are chosen to fill series, and some have never been made.", "series": ["Loss of NEtMe from MCl3(NEtMe) as a radical, in the gas", "Loss of X from SiCl3X as a radical, in the gas", "Loss of NEtMe from Si(NEtMe)Z3 as a radical, in the gas"], "method": {"program": "The DFT code, in Gaussian basis sets, with all electrons and scalar relativity (X2C).", "structures": "Shapes, conformers and spins were searched with the learned potential OrbMol-v2. The lowest few of each spin were then relaxed in PBE0-D3(BJ), which also gave the harmonic vibrations. That used x2c-TZVPPall on C and H, and the energies' basis on other atoms.", "energies": "Single points on those structures, each with a search for lower electronic states, in x2c-TZVPPall (quadruple zeta from K on) with added diffuse functions, and with no counterpoise correction. Open shells are unrestricted, and so is a singlet where that lowers it. Each species has the spin that is lowest in ωB97M-V, which is the main method. ωB97M(2) is a double hybrid.", "CCSD(T)": "On restricted Hartree–Fock orbitals, in x2c-TZVPPall, plus MP2's change on going to x2c-QZVPPall with added diffuse functions. Hf to Hg instead have cc-pwCVTZ-PP and cc-pwCVQZ-PP, with core potentials. The valence is correlated, with any shells just under it, and the rest is frozen. It isn't extrapolated to a complete basis.", "thermal_terms": "An ideal gas at 1 bar, of rigid rotors with PBE0-D3(BJ)'s unscaled harmonic vibrations. The entropy of modes under about 100 cm⁻¹ is damped by Grimme's formula. Only one conformer counts, so entropies and free energies of floppy molecules are rough. All the methods share these terms, and the spin–orbit shift.", "charges_and_bond_orders": "Intrinsic charges and spin populations come from the DFT code's own form of intrinsic atomic orbitals, and bond orders are Wiberg–Mayer indices in similar orbitals.", "spin_orbit_coupling": "Only degenerate radicals' first-order lowering is counted, from their PBE0 orbitals, or for a free atom from the DFT code's built-in PBE atom."}, "check_against_measurements": "This reaction counts as unchecked, as the check had too few cases like it. On 36 measured main-group bond enthalpies (nearly all to H, halogens or alkyls, and none of them to Ga or In), ωB97M-V is off by a mean of 10 kJ/mol (3.1%), and passes the marks that were set beforehand.", "check_of_the_search": "Of 139 random reactions that were searched again, with 2.5 times the effort and other random starts, 0 of 263 species and 2 of 32 saddles came out over 4 kJ/mol lower. The largest fall in a barrier was 41 kJ/mol (13%). The reaction enthalpies moved by a mean of 0.1 kJ/mol (0.04%). That leaves out 1 whose repeat hadn't ended.", "products_less_reactants": {"enthalpy_at_298_K_kJ_per_mol": {"ωB97M-V": 409.9, "PBE0-D3(BJ)": 383.2, "r²SCAN-D4": 366.1, "ωB97M(2)": 414.6, "CCSD(T)": 411.3}, "agreement": "The 5 values agree on its sign. They span 49 kJ/mol, or 12% of ωB97M-V's.", "its_parts_kJ_per_mol": {"ωB97M-V electronic energy": 424.8, "spin–orbit shift": 0.0, "PBE0-D3(BJ) zero-point energy": -16.9, "heating to 298 K": 2.0}, "PBE0-D3(BJ)_entropy_at_298_K_J_per_mol_K": 190, "ωB97M-V_Gibbs_energy_at_1_bar_kJ_per_mol": {"298 K": 353, "500 K": 314, "700 K": 275}, "D3(BJ)_dispersion's_part_of_PBE0's_value_kJ_per_mol": 19.5}, "the_broken_bond_in_PBE0-D3(BJ)": {"ligand": "NEtMe", "distances_Å": {"Si–N": 1.684}, "bond_order": 0.89, "relaxed_force_constant_N_per_m": 468, "ligand's_intrinsic_charge_e": -0.29, "ligand's_Bader_charge_e": -0.73, "electronic_energy_to_part_the_unrelaxed_fragments_kJ_per_mol": 410, "their_relaxation_afterwards_kJ_per_mol": {"the rest": -2, "the ligand": -11}}, "ceilings_on_the_rate": {"method": "A rough ceiling, as no path was searched: the equilibrium constant, times the rate at which the two products would rejoin if every collision of hard spheres 5 Å across did so, and at most kT/h. A barrier to rejoining, a change of spin or the need to line up makes the real rate lower, perhaps by powers of ten. It's the forward rate alone, in the high-pressure limit, so a small molecule at a reactor's pressure can be far slower, and a surface far faster. The rates aren't checked against measurements, and an error of 10 kJ/mol changes one 8-fold at 300 °C. The methods share their entropies, whose error can be tenfold too, and isn't in the spread.", "200 °C": {"log10_of_the_rate_per_s": {"ωB97M-V": -25.4, "PBE0-D3(BJ)": -22.5, "r²SCAN-D4": -20.6, "ωB97M(2)": -26.0, "CCSD(T)": -25.6}, "spread_across_methods_in_powers_of_ten": 5.4, "in_ωB97M-V": {"set_by": "the products' parting", "ΔH_kJ_per_mol": 409, "log10_of_the_prefactor_of_exp(−ΔH/RT)_per_s": 19.7}}, "300 °C": {"log10_of_the_rate_per_s": {"ωB97M-V": -17.5, "PBE0-D3(BJ)": -15.1, "r²SCAN-D4": -13.6, "ωB97M(2)": -18.0, "CCSD(T)": -17.7}, "spread_across_methods_in_powers_of_ten": 4.4, "in_ωB97M-V": {"set_by": "the products' parting", "ΔH_kJ_per_mol": 408, "log10_of_the_prefactor_of_exp(−ΔH/RT)_per_s": 19.6}}, "400 °C": {"log10_of_the_rate_per_s": {"ωB97M-V": -12.0, "PBE0-D3(BJ)": -9.9, "r²SCAN-D4": -8.6, "ωB97M(2)": -12.4, "CCSD(T)": -12.1}, "spread_across_methods_in_powers_of_ten": 3.8, "in_ωB97M-V": {"set_by": "the products' parting", "ΔH_kJ_per_mol": 407, "log10_of_the_prefactor_of_exp(−ΔH/RT)_per_s": 19.5}}}, "species": [{"species": "SiCl3(NEtMe)", "name": "trichloro(ethylmethylamino)silane", "formula": "C3H8Cl3NSi", "spin": "singlet", "starts_relaxed": {"by the learned potential": 24, "by DFT, until clearly higher": 2}, "in_PBE0-D3(BJ)": {"bonds_to_the_centre": [{"ligand": "Cl", "count": 2, "distances_Å": {"Si–Cl": 2.049}, "bond_order": 0.85, "relaxed_force_constant_N_per_m": 269, "ligand's_intrinsic_charge_e": -0.33}, {"ligand": "Cl", "count": 1, "distances_Å": {"Si–Cl": 2.034}, "bond_order": 0.89, "relaxed_force_constant_N_per_m": 291, "ligand's_intrinsic_charge_e": -0.3}, {"ligand": "NEtMe", "count": 1, "distances_Å": {"Si–N": 1.684}, "bond_order": 0.89, "relaxed_force_constant_N_per_m": 468, "ligand's_intrinsic_charge_e": -0.29}], "angles_degrees": {"Cl–Si–Cl": [106, 107, 109], "Cl–Si–N": [110, 114]}, "centre's_charge_e": {"intrinsic": 1.23, "Bader": 3.01}, "dipole_moment_D": 2.71, "highest_filled_level_eV": -7.15, "orbital_gap_eV": 6.84, "zero_point_energy_kJ_per_mol": 307.8, "entropy_at_298_K_J_per_mol_K": 444, "strongest_harmonic_infrared_bands_[cm⁻¹,km/mol]": [[582, 183], [618, 173], [1049, 128], [1216, 85], [3132, 64]], "atoms_Å": "Si 0.000 0.000 0.000; Cl 1.257 -1.578 -0.360; Cl 0.189 0.416 1.987; Cl 0.678 1.580 -1.086; C -2.085 -1.038 -2.727; C -2.223 0.031 -1.657; N -1.610 -0.313 -0.383; C -2.340 -1.295 0.397; H -1.034 -1.216 -2.963; H -2.592 -0.725 -3.642; H -2.525 -1.985 -2.412; H -1.786 0.965 -2.012; H -3.282 0.237 -1.464; H -3.362 -0.945 0.569; H -1.870 -1.437 1.370; H -2.386 -2.271 -0.098"}}, {"species": "SiCl3", "name": "silicon trichloride", "formula": "Cl3Si", "spin": "doublet", "⟨S²⟩_in_ωB97M-V": 0.752, "starts_relaxed": {"by the learned potential": 16, "by DFT, until clearly higher": 3}, "in_PBE0-D3(BJ)": {"bonds_to_the_centre": [{"ligand": "Cl", "count": 3, "distances_Å": {"Si–Cl": 2.043}, "bond_order": 0.97, "relaxed_force_constant_N_per_m": 277, "ligand's_intrinsic_charge_e": -0.28}], "angles_degrees": {"Cl–Si–Cl": [109]}, "centre's_charge_e": {"intrinsic": 0.83, "Bader": 2.2}, "centre's_intrinsic_spin_population": 0.73, "dipole_moment_D": 0.56, "highest_filled_level_eV": -7.11, "orbital_gap_eV": 3.62, "zero_point_energy_kJ_per_mol": 13.2, "entropy_at_298_K_J_per_mol_K": 320, "strongest_harmonic_infrared_bands_[cm⁻¹,km/mol]": [[162, 2], [237, 5], [470, 19], [586, 336]], "atoms_Å": "Si 0.000 0.000 0.000; Cl 1.492 -1.090 -0.872; Cl 0.584 1.951 0.158; Cl -0.384 -0.747 1.862"}}, {"species": "NEtMe", "name": "ethylmethylaminyl radical", "formula": "C3H8N", "smiles": "CC[N]C", "spin": "doublet", "⟨S²⟩_in_ωB97M-V": 0.754}], "run_times": ["search over shapes, conformers and spins, with the learned potential OrbMol-v2, 3 runs (4 to 16 atoms): 11 to 76 s each on 4 vCPUs (AMD EPYC, Intel Xeon).", "PBE0-D3(BJ) relaxations and vibrations, in the DFT code (16 atoms): 299 s on 8 vCPUs (AMD EPYC).", "single points in four functionals, with PBE0's charges and bond orders, in the DFT code (16 atoms): 129 s on 8 vCPUs (AMD EPYC).", "PBE0-D3(BJ) relaxations and vibrations, in the DFT code, 2 runs (4 to 12 atoms): 32 to 69 s each on 4 vCPUs (AMD EPYC).", "single points in four functionals, with PBE0's charges and bond orders, in the DFT code, 2 runs (4 to 12 atoms): 15 to 47 s each on 4 vCPUs (AMD EPYC).", "CCSD(T) in a triple-zeta basis, and MP2 in a quadruple-zeta one, in the DFT code (16 atoms): 291 s on 16 vCPUs (AMD EPYC).", "CCSD(T) in a triple-zeta basis, and MP2 in a quadruple-zeta one, in the DFT code, 2 runs (4 to 12 atoms): 19 to 94 s each on 8 vCPUs (AMD EPYC).", "PBE0-D3(BJ) single points of the two unrelaxed fragments, in the DFT code (4 atoms): 6 s on 4 vCPUs (AMD EPYC)."]}